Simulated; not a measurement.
{"formula": "Na2GaCrF8", "space_group": "Cmmm", "property": "relaxed structure and formation energy", "method": {"name": "r²SCAN+U (U = 1 eV on Cr)", "program": "dft", "known_error": "On oxides and halides with a U in our tests, it missed measured formation enthalpies by 0.03 eV per atom and volumes by 1% on average. Its competing phases and elements may have used any of our builds. Put on one zero, their energies agreed within 0.13 meV per atom in nine of ten, but about one magnetic run in fifty ended in another state."}, "notes": ["A learned potential took the relaxation's first steps, and DFT finished it. No distortion of lower symmetry was looked for, except any that an order of spins or orbitals brings, so the crystal may be unstable against one.", "The hull is built from a list of measured and predicted phases of these elements, in the same method. Most of those were relaxed by a learned potential and then loosely by DFT, which in a few left the potential's cell as it was.", "The energies of the metals with a U, and of O₂, F₂ and Cl₂, each have a shift that is fitted to measured formation enthalpies.", "In our tests on fluorides of Cr and Co, the method favoured the metal's higher valence by about 0.2 eV per metal atom, which bears on the energy above the hull.", "A label such as F1 counts that element's sites, in the structure's order.", "The formation energy is relative to bcc Na, α-Ga, Cr's fitted energy and F₂'s fitted energy.", "Our list of phases has no other structure of this formula, so none was compared.", "In our tests on five chlorides and bromides, the gap in r²SCAN with a U was up to 1.5 eV too narrow. We have tested no fluoride, whose gap may be several eV too narrow.", "r²SCAN+U can choose the wrong magnetic order, or give one to a crystal that really has none."], "caution": "Some of these results are doubtful; see the notes after them.", "values": {"formation_energy_eV_per_atom": -3.0, "energy_above_hull_meV_per_atom": 34, "band_gap_eV": 3.43, "gap_is_direct": false, "least_direct_gap_eV": 3.46, "density_g_per_cm3": 3.55, "volume_Å3_per_atom": 12.47, "magnetic_order": "ferromagnetic", "kind_of_order_is_decided_in_this_method": false, "net_moment_μB_per_formula_unit": 3.0, "dimensions_of_bonding": 3, "is_polar": false, "nearest_neighbours_Å": {"Ga–F": 1.82, "Cr–F": 1.86, "Na–F": 2.19}, "neighbours": {"Na": "6 F (2 at 2.19, 2 at 2.22 and 2 at 2.33 Å) [NaF₆ octahedron]", "Ga": "6 F (2 at 1.82 and 4 at 1.97 Å) [GaF₆ octahedron, angles 78 to 102°]", "Cr": "6 F (2 at 1.86 and 4 at 1.97 Å) [CrF₆ octahedron, angles 78 to 102°]", "F1": "1 Ga at 1.82 Å and 2 Na at 2.22 Å", "F2": "1 Cr at 1.86 Å and 2 Na at 2.19 Å", "F3": "1 Cr at 1.97 Å, 1 Ga at 1.97 Å (Cr–F–Ga 102°) and 1 Na at 2.33 Å"}, "shortest_distances_of_other_pairs_Å": {"Na–Na": 3.05, "Ga–Cr": 3.06, "Na–Ga": 3.75, "Na–Cr": 3.75}, "lowest_mixture_of_other_formulas": [{"formula": "NaCrF4", "space_group": "P2_1/c", "share_of_atoms": 0.5, "formation_energy_eV_per_atom": -3.074, "structure_is_from": "the Materials Project"}, {"formula": "NaGaF4", "space_group": "Pbcn", "share_of_atoms": 0.5, "formation_energy_eV_per_atom": -2.993, "structure_is_by_analogy": true}], "energy_above_that_mixture_meV_per_atom": 34}, "structure": {"cell": {"a": 6.852, "b": 7.132, "c": 6.123}, "sites": [["Na", "4k", 0, 0, 0.2495], ["Ga", "2b", 0.5, 0, 0], ["Cr", "2c", 0.5, 0, 0.5], ["F", "4g", 0.2348, 0, 0], ["F", "4h", 0.2279, 0, 0.5], ["F", "8n", 0, 0.3267, 0.2503]], "relaxed_in": "r²SCAN+U (U = 1 eV on Cr)", "before_relaxation": {"source": "a calculated one from the Alexandria database", "space_group": "Cmmm", "cell": {"a": 6.958, "b": 7.32, "c": 6.255}, "sites": [["Na", "4k", 0, 0, 0.2495], ["Ga", "2b", 0.5, 0, 0], ["Cr", "2c", 0.5, 0, 0.5], ["F", "4g", 0.2353, 0, 0], ["F", "4h", 0.227, 0, 0.5], ["F", "8n", 0, 0.3281, 0.2503]]}}, "notes_on_the_results": {"notes": ["Another state ties with parallel spins, which are shown by convention.", "The lowest orders that were compared lie within 1 meV per magnetic atom of each other, so in this method the crystal would order only below about 10 K, if at all, unless other pairs of spins couple more strongly.", "Through its 6 F, Na shares edges with 2 Na, and corners with 4 Ga and 4 Cr. Through its 6 F, Ga shares edges with 2 Cr, and corners with 8 Na. Through its 6 F, Cr shares edges with 2 Ga, and corners with 8 Na.", "The magnetic order is undecided, since the lowest states are too close to rank with confidence.", "The gap depends on the order: in r²SCAN+U and on the same k-points, another state, with opposed spins and no net moment, has a gap that is 0.11 eV wider.", "Occupations of the d shells' natural orbitals, out of 1 for each spin, with U = 1 eV on Cr: Cr, majority 0.98 × 2, 0.97, 0.26, 0.22 and minority 0.21, 0.17, 0.10, 0.09, 0.06.", "The band gap is indirect, from the zone-boundary point k = (0, 1, 0) to a point near k = (0, 0.42, 0.5). Both edges of the gap belong to the majority spin. The least direct gap within one spin lies at a point near k = (0, 0.56, 0.5). Here k is in the reciprocal axes of the conventional cell."]}, "run_times": {"relaxation_and_ground_state": ["The learned potential PET-OMat, first guess at the structure, which DFT may not use (12 atoms): 7 s on 4 vCPUs (AMD EPYC).", "r²SCAN+U single point, 10 runs: from 10 s (12 atoms, 72 k-points, light settings) to 35 s (12 atoms, 256 k-points, spin-polarised) on 4 vCPUs (Intel Xeon), summing to 3.4 min.", "r²SCAN+U single point (24 atoms, 128 k-points, spin-polarised): 20 s on 16 vCPUs (Intel Xeon).", "r²SCAN+U relaxation (12 atoms, 72 k-points, spin-polarised, 7 steps): 11 s on 16 vCPUs (Intel Xeon).", "r²SCAN+U single point with band energies, 2 runs (12 atoms, 256 k-points, spin-polarised): 11 s (bands at 30 k-points) and 17 s (bands at 91 k-points) on 16 vCPUs (Intel Xeon).", "Together these used 30 vCPU-minutes."]}}